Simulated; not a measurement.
{"formula": "CuV(PO4)2", "space_group": "P2_1/m", "property": "infrared spectrum", "method": {"name": "r²SCAN, from the harmonic vibrations at Γ and the Born charges, with those charges from Berry phases, and with the electronic permittivity in HSE06", "program": "dft", "known_error": "In our tests of r²SCAN on 200 measured infrared and Raman lines of 41 crystals, half of the frequencies were within 1.6% and nine in ten within 7%, soft ones worst, but no intensity was compared with a measurement; none of those tests was on a magnet."}, "notes": ["In our tests HSE06's electronic permittivity was 5% below the measured one in MnO, and 7 to 25% below PBEsol+U's in four oxides.", "By symmetry, the optical modes are 22Ag + 14Bg, seen in Raman spectra alone; and 13Au + 20Bu, seen in infrared spectra alone.", "Only a few kinds of bond are examined in naming a mode's motion, so it may also stretch others.", "The lines are at their harmonic, transverse frequencies. Stability away from Γ wasn't calculated. Intensities are areas, averaged over directions and for a mole of the formula as it's written. A relative one has the largest as 100, and is null where symmetry forbids the line. Brackets give the direction of the field that is absorbed. Only the main shares of the kinetic energy are given.", "The remaining notes are on the crystal's structure and ground state.", "r²SCAN binds monovalent Cu in oxides too weakly against divalent Cu and the metal, by about 0.1 eV for each Cu atom in our test against measurement. So it makes Cu₂O unstable against CuO and Cu, though the real one is stable.", "r²SCAN can choose the wrong magnetic order, or give one to a crystal that really has none."], "caution": "The crystal's structure or ground state is in some doubt; see the notes after the results.", "structure": {"cell": {"a": 4.779, "b": 5.818, "c": 9.715, "beta": 92.8}, "sites": [["Cu", "2e", 0.1052, 0.25, 0.2132], ["V", "2e", 0.4352, 0.25, 0.7179], ["P", "2e", 0.5929, 0.25, 0.4105], ["P", "2e", 0.8855, 0.25, 0.9031], ["O", "2e", 0.1924, 0.25, 0.8678], ["O", "2e", 0.2777, 0.25, 0.3897], ["O", "2e", 0.6775, 0.25, 0.5645], ["O", "2e", 0.857, 0.25, 0.0564], ["O", "4f", 0.2838, 0.5518, 0.1711], ["O", "4f", 0.2773, 0.5344, 0.6596]], "relaxed_in": "r²SCAN", "starting_structure": "a calculated one from the Materials Project"}, "values": {"infrared_active_lines": 33, "strongest_line_cm-1": 838, "its_intensity_km_per_mol": 2731, "total_intensity_km_per_mol": 13460, "highest_polar_longitudinal_frequency_cm-1": 1266, "lines": [{"frequency_cm-1": 68, "symmetry": "Ag", "relative_intensity": null, "raman_active": true, "kinetic_energy": "O 37%, Cu 36%"}, {"frequency_cm-1": 107, "symmetry": "Ag", "relative_intensity": null, "raman_active": true, "kinetic_energy": "Cu 54%, O 23%"}, {"frequency_cm-1": 110, "symmetry": "Bg", "relative_intensity": null, "raman_active": true, "kinetic_energy": "Cu 35%, O 34%, V 17%"}, {"frequency_cm-1": 112, "symmetry": "Bu (⊥ b)", "relative_intensity": 1, "raman_active": false, "kinetic_energy": "Cu 75%"}, {"frequency_cm-1": 112, "symmetry": "Au (∥ b)", "relative_intensity": 0, "raman_active": false, "kinetic_energy": "O 53%, P 24%", "motion": "shifts PO₄ groups"}, {"frequency_cm-1": 139, "symmetry": "Bg", "relative_intensity": null, "raman_active": true, "kinetic_energy": "O 74%", "motion": "turns PO₄ groups"}, {"frequency_cm-1": 147, "symmetry": "Bg", "relative_intensity": null, "raman_active": true, "kinetic_energy": "O 93%", "motion": "turns PO₄ groups"}, {"frequency_cm-1": 157, "symmetry": "Bu (⊥ b)", "relative_intensity": 0, "raman_active": false, "kinetic_energy": "O 62%, P 21%"}, {"frequency_cm-1": 160, "symmetry": "Ag", "relative_intensity": null, "raman_active": true, "kinetic_energy": "Cu 51%, O 35%"}, {"frequency_cm-1": 180, "symmetry": "Au (∥ b)", "relative_intensity": 1, "raman_active": false, "kinetic_energy": "O 66%, Cu 29%", "motion": "turns PO₄ groups"}, {"frequency_cm-1": 192, "symmetry": "Ag", "relative_intensity": null, "raman_active": true, "kinetic_energy": "O 49%, V 25%, P 20%", "motion": "shifts PO₄ groups"}, {"frequency_cm-1": 203, "symmetry": "Bg", "relative_intensity": null, "raman_active": true, "kinetic_energy": "O 43%, Cu 28%, P 15%"}, {"frequency_cm-1": 211, "symmetry": "Bu (⊥ b)", "relative_intensity": 0, "raman_active": false, "kinetic_energy": "O 58%, Cu 22%"}, {"frequency_cm-1": 212, "symmetry": "Ag", "relative_intensity": null, "raman_active": true, "kinetic_energy": "O 66%, P 29%", "motion": "shifts PO₄ groups"}, {"frequency_cm-1": 223, "symmetry": "Au (∥ b)", "relative_intensity": 8, "raman_active": false, "kinetic_energy": "O 77%, Cu 22%", "motion": "turns PO₄ groups"}, {"frequency_cm-1": 227, "symmetry": "Bg", "relative_intensity": null, "raman_active": true, "kinetic_energy": "O 65%, P 23%", "motion": "shifts PO₄ groups"}, {"frequency_cm-1": 258, "symmetry": "Au (∥ b)", "relative_intensity": 0, "raman_active": false, "kinetic_energy": "O 84%", "motion": "turns PO₄ groups"}, {"frequency_cm-1": 261, "symmetry": "Bg", "relative_intensity": null, "raman_active": true, "kinetic_energy": "O 83%", "motion": "turns PO₄ groups"}, {"frequency_cm-1": 278, "symmetry": "Ag", "relative_intensity": null, "raman_active": true, "kinetic_energy": "O 50%, V 36%"}, {"frequency_cm-1": 279, "symmetry": "Au (∥ b)", "relative_intensity": 0, "raman_active": false, "kinetic_energy": "O 93%", "motion": "turns PO₄ groups"}, {"frequency_cm-1": 284, "symmetry": "Ag", "relative_intensity": null, "raman_active": true, "kinetic_energy": "O 62%"}, {"frequency_cm-1": 298, "symmetry": "Bu (⊥ b)", "relative_intensity": 4, "raman_active": false, "kinetic_energy": "O 57%, P 30%", "motion": "shifts PO₄ groups"}, {"frequency_cm-1": 309, "symmetry": "Bu (⊥ b)", "relative_intensity": 2, "raman_active": false, "kinetic_energy": "O 44%, V 35%"}, {"frequency_cm-1": 317, "symmetry": "Au (∥ b)", "relative_intensity": 24, "raman_active": false, "kinetic_energy": "O 60%, V 33%"}, {"frequency_cm-1": 322, "symmetry": "Bg", "relative_intensity": null, "raman_active": true, "kinetic_energy": "O 89%", "motion": "turns PO₄ groups"}, {"frequency_cm-1": 333, "symmetry": "Au (∥ b)", "relative_intensity": 16, "raman_active": false, "kinetic_energy": "O 89%"}, {"frequency_cm-1": 343, "symmetry": "Bu (⊥ b)", "relative_intensity": 4, "raman_active": false, "kinetic_energy": "O 82%", "motion": "turns PO₄ groups"}, {"frequency_cm-1": 346, "symmetry": "Bg", "relative_intensity": null, "raman_active": true, "kinetic_energy": "O 76%, V 21%"}, {"frequency_cm-1": 350, "symmetry": "Ag", "relative_intensity": null, "raman_active": true, "kinetic_energy": "O 84%", "motion": "turns PO₄ groups"}, {"frequency_cm-1": 368, "symmetry": "Bg", "relative_intensity": null, "raman_active": true, "kinetic_energy": "O 90%", "motion": "bends PO₄ groups"}, {"frequency_cm-1": 376, "symmetry": "Bu (⊥ b)", "relative_intensity": 36, "raman_active": false, "kinetic_energy": "V 55%, O 40%"}, {"frequency_cm-1": 379, "symmetry": "Au (∥ b)", "relative_intensity": 5, "raman_active": false, "kinetic_energy": "O 91%", "motion": "bends PO₄ groups"}, {"frequency_cm-1": 382, "symmetry": "Ag", "relative_intensity": null, "raman_active": true, "kinetic_energy": "O 38%, V 33%, P 19%"}, {"frequency_cm-1": 401, "symmetry": "Ag", "relative_intensity": null, "raman_active": true, "kinetic_energy": "O 52%, V 34%"}, {"frequency_cm-1": 409, "symmetry": "Bu (⊥ b)", "relative_intensity": 6, "raman_active": false, "kinetic_energy": "O 58%, Cu 22%"}, {"frequency_cm-1": 417, "symmetry": "Bg", "relative_intensity": null, "raman_active": true, "kinetic_energy": "O 96%", "motion": "bends PO₄ groups"}, {"frequency_cm-1": 434, "symmetry": "Au (∥ b)", "relative_intensity": 6, "raman_active": false, "kinetic_energy": "O 95%", "motion": "bends PO₄ groups"}, {"frequency_cm-1": 493, "symmetry": "Ag", "relative_intensity": null, "raman_active": true, "kinetic_energy": "O 89%", "motion": "bends PO₄ groups"}, {"frequency_cm-1": 502, "symmetry": "Ag", "relative_intensity": null, "raman_active": true, "kinetic_energy": "O 84%", "motion": "bends PO₄ groups"}, {"frequency_cm-1": 505, "symmetry": "Bu (⊥ b)", "relative_intensity": 10, "raman_active": false, "kinetic_energy": "O 79%, P 16%", "motion": "bends PO₄ groups"}, {"frequency_cm-1": 510, "symmetry": "Au (∥ b)", "relative_intensity": 12, "raman_active": false, "kinetic_energy": "O 69%, P 30%", "motion": "bends PO₄ groups"}, {"frequency_cm-1": 541, "symmetry": "Bu (⊥ b)", "relative_intensity": 11, "raman_active": false, "kinetic_energy": "O 91%", "motion": "bends PO₄ groups"}, {"frequency_cm-1": 548, "symmetry": "Au (∥ b)", "relative_intensity": 9, "raman_active": false, "kinetic_energy": "O 58%, P 24%, V 18%", "motion": "bends PO₄ groups"}, {"frequency_cm-1": 553, "symmetry": "Bg", "relative_intensity": null, "raman_active": true, "kinetic_energy": "O 80%, P 20%", "motion": "bends PO₄ groups"}, {"frequency_cm-1": 573, "symmetry": "Bu (⊥ b)", "relative_intensity": 7, "raman_active": false, "kinetic_energy": "O 75%, P 19%", "motion": "bends PO₄ groups"}, {"frequency_cm-1": 575, "symmetry": "Ag", "relative_intensity": null, "raman_active": true, "kinetic_energy": "O 71%, P 22%", "motion": "bends PO₄ groups"}, {"frequency_cm-1": 585, "symmetry": "Bg", "relative_intensity": null, "raman_active": true, "kinetic_energy": "O 58%, P 27%, V 15%", "motion": "bends PO₄ groups"}, {"frequency_cm-1": 590, "symmetry": "Bu (⊥ b)", "relative_intensity": 0, "raman_active": false, "kinetic_energy": "O 75%, P 19%", "motion": "bends PO₄ groups"}, {"frequency_cm-1": 596, "symmetry": "Ag", "relative_intensity": null, "raman_active": true, "kinetic_energy": "O 76%, P 16%", "motion": "bends PO₄ groups"}, {"frequency_cm-1": 643, "symmetry": "Bu (⊥ b)", "relative_intensity": 17, "raman_active": false, "kinetic_energy": "O 74%, P 23%", "motion": "bends PO₄ groups"}, {"frequency_cm-1": 647, "symmetry": "Ag", "relative_intensity": null, "raman_active": true, "kinetic_energy": "O 74%, P 22%", "motion": "bends PO₄ groups"}, {"frequency_cm-1": 662, "symmetry": "Bu (⊥ b)", "relative_intensity": 12, "raman_active": false, "kinetic_energy": "O 65%, P 27%", "motion": "bends PO₄ groups"}, {"frequency_cm-1": 682, "symmetry": "Ag", "relative_intensity": null, "raman_active": true, "kinetic_energy": "O 69%, P 25%", "motion": "bends PO₄ groups"}, {"frequency_cm-1": 838, "symmetry": "Au (∥ b)", "relative_intensity": 100, "raman_active": false, "kinetic_energy": "O 62%, P 38%", "motion": "stretches P–O antisymmetrically"}, {"frequency_cm-1": 844, "symmetry": "Bg", "relative_intensity": null, "raman_active": true, "kinetic_energy": "O 60%, P 39%", "motion": "stretches P–O antisymmetrically"}, {"frequency_cm-1": 918, "symmetry": "Au (∥ b)", "relative_intensity": 11, "raman_active": false, "kinetic_energy": "O 63%, P 36%", "motion": "stretches P–O antisymmetrically"}, {"frequency_cm-1": 926, "symmetry": "Bg", "relative_intensity": null, "raman_active": true, "kinetic_energy": "O 60%, P 38%", "motion": "stretches P–O antisymmetrically"}, {"frequency_cm-1": 930, "symmetry": "Ag", "relative_intensity": null, "raman_active": true, "kinetic_energy": "O 77%, P 21%", "motion": "stretches P–O"}, {"frequency_cm-1": 931, "symmetry": "Bu (⊥ b)", "relative_intensity": 10, "raman_active": false, "kinetic_energy": "O 92%", "motion": "stretches P–O"}, {"frequency_cm-1": 972, "symmetry": "Bu (⊥ b)", "relative_intensity": 12, "raman_active": false, "kinetic_energy": "O 94%", "motion": "stretches P–O"}, {"frequency_cm-1": 982, "symmetry": "Ag", "relative_intensity": null, "raman_active": true, "kinetic_energy": "O 92%", "motion": "stretches P–O"}, {"frequency_cm-1": 993, "symmetry": "Ag", "relative_intensity": null, "raman_active": true, "kinetic_energy": "O 75%, P 25%", "motion": "stretches P–O"}, {"frequency_cm-1": 1015, "symmetry": "Bu (⊥ b)", "relative_intensity": 78, "raman_active": false, "kinetic_energy": "O 64%, P 36%", "motion": "stretches P–O antisymmetrically"}, {"frequency_cm-1": 1039, "symmetry": "Ag", "relative_intensity": null, "raman_active": true, "kinetic_energy": "O 73%, P 27%", "motion": "stretches P–O antisymmetrically"}, {"frequency_cm-1": 1064, "symmetry": "Bu (⊥ b)", "relative_intensity": 32, "raman_active": false, "kinetic_energy": "O 70%, P 29%", "motion": "stretches P–O antisymmetrically"}, {"frequency_cm-1": 1099, "symmetry": "Bu (⊥ b)", "relative_intensity": 40, "raman_active": false, "kinetic_energy": "O 63%, P 37%", "motion": "stretches P–O antisymmetrically"}, {"frequency_cm-1": 1100, "symmetry": "Ag", "relative_intensity": null, "raman_active": true, "kinetic_energy": "O 64%, P 36%", "motion": "stretches P–O antisymmetrically"}, {"frequency_cm-1": 1144, "symmetry": "Ag", "relative_intensity": null, "raman_active": true, "kinetic_energy": "O 62%, P 38%", "motion": "stretches P–O antisymmetrically"}, {"frequency_cm-1": 1211, "symmetry": "Bu (⊥ b)", "relative_intensity": 16, "raman_active": false, "kinetic_energy": "O 60%, P 40%", "motion": "stretches P–O antisymmetrically"}]}, "ground_state": {"method": "r²SCAN", "program": "dft", "energy_above_hull_meV_per_atom": 35, "magnetic_order": "antiferromagnetic", "kind_of_order_is_decided_in_this_method": false}, "notes_on_the_results": {"notes": ["The Born charges, as means over directions and each element's atoms, are 2.29 for Cu, 4.84 for V, 4.35 for P and −1.98 for O. A line's dipole needn't follow from the mean Born charges, since their principal values run from 1.74 to 2.63 for Cu, from 3.63 to 5.51 for V, from 2.77 to 6.10 for P and from −4.57 to −0.82 for O.", "The remaining notes are on the crystal's structure and ground state.", "The magnetic order is undecided, since the lowest states are too close to rank with confidence.", "Without a U, the gap in r²SCAN of a compound with moments on an open d shell can be several times too narrow."]}, "run_times": {"this_property": ["r²SCAN finite-difference Γ-point phonons with their ground state (48 atoms, 84 k-points, spin-polarised): 34 min on 16 vCPUs (AMD EPYC).", "r²SCAN single point with Berry-phase polarisation, 45 runs (48 atoms, 112 k-points, spin-polarised): 66 s to 5.5 min each on 16 vCPUs, summing to 97 min.", "HSE06 single point (48 atoms, 16 k-points, spin-polarised): 3.6 min on 16 vCPUs (Intel Xeon).", "HSE06 DFPT permittivity and Born charges with their ground state (48 atoms, 16 k-points, further k-points of its own for the field's response, spin-polarised): 41 min on 32 vCPUs (Intel Xeon).", "Together these used 58 vCPU-hours."]}}